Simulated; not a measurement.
{"formula": "CoTiTeO6", "space_group": "P-31c", "property": "refractive index and optical absorption", "method": {"name": "r²SCAN+U by independent particles, moved to HSE06's gap, without excitons, local fields, phonons or spin–orbit coupling", "program": "dft", "known_error": "We have no test on magnets, and in our tests on 54 other crystals with direct gaps over 1.2 eV, it missed the refractive index measured below the gap by 3% on average."}, "notes": ["In a magnet one shift for all transitions is crude, and those within an ion's own shell, which colour many such crystals, are missing. If p, d or f levels of Te form a band edge, spin–orbit coupling mixes them, which can brighten a weak or forbidden transition, though not one that parity forbids.", "The onsets share the error of HSE06's gap. In our tests on 44 magnetic insulators of 3d metals, HSE06 missed the measured gap, mostly an edge of absorption, by 0.7 eV on average, and was usually too wide.", "The remaining notes are on the crystal's structure and ground state.", "In our tests on oxides, the gap in r²SCAN with a U missed measured ones by 0.5 eV on average, and was about as often too wide as too narrow.", "r²SCAN+U can choose the wrong magnetic order, or give one to a crystal that really has none."], "values": {"refractive_index_at_long_wavelengths": 2.14, "electronic_permittivity": 4.57, "refractive_index_at_589_nm": 2.21, "refractive_index_at_589_nm_by_polarisation": {"across c": 2.27, "along c": 2.09}, "birefringence_at_long_wavelengths": 0.161, "birefringence_at_589_nm": 0.18, "abbe_number": 19, "onset_of_direct_absorption_at_1_per_μm_eV": 3.71, "onset_above_band_gap_eV": 0.24, "onset_of_direct_absorption_at_10_per_μm_eV": 3.8, "direct_absorption_at_589_nm_per_μm": 0, "efficiency_of_an_ideal_solar_cell_0.5_μm_thick_by_direct_absorption_percent": 0.6}, "structure": {"cell": {"a": 5.093, "c": 8.925}, "sites": [["Co", "2b", 0, 0, 0], ["Ti", "2c", "1/3", "2/3", 0.25], ["Te", "2d", "2/3", "1/3", 0.25], ["O", "12i", 0.006, 0.358, 0.6333]], "relaxed_in": "r²SCAN+U (U = 2.3 eV on Co and 1.4 eV on Ti)", "starting_structure": "a calculated one from the Alexandria database"}, "ground_state": {"method": "r²SCAN+U", "program": "dft", "energy_above_hull_meV_per_atom": 51, "magnetic_order": "antiferromagnetic"}, "notes_on_the_results": {"notes": ["Every transition is moved up by 0.75 eV, which makes the least direct gap 3.54 eV, as in HSE06. The band gap in HSE06 is 3.46 eV, and without phonons nothing is absorbed between the two.", "The transition across r²SCAN+U's least direct gap, at Γ, is weak: its Kane energy 2|p|²/m is 0.02 eV, as a mean over polarisations (0.03 across c and 0.00 along c). That is summed over the 2 transitions within about 0.03 eV of the lowest. The first transition at that point whose mean Kane energy is 1 eV or more lies 1.19 eV higher.", "The polarisations' onsets lie close together: their spread, from where one reaches 1 per μm to where all do, is 0.06 eV.", "Up to 11 eV, the mean ε₂, smoothed, has 6 peaks, of which the lowest in energy and the most prominent are 1.6 at 3.9 eV, 4.2 at 5.1 eV, 4.4 at 8.7 eV and 4.0 at 9.8 eV."]}, "run_times": {"this_property": ["HSE06 single point with band energies (18 atoms, 48 k-points, bands at 3 k-points, spin-polarised): 67 s on 16 vCPUs (AMD EPYC).", "r²SCAN+U single point with independent-particle optics, 2 runs (18 atoms, 320 k-points, spin-polarised): 56 s (1 k-point for the optics, 47 empty bands) and 17 min (67 empty bands) on 16 vCPUs (AMD EPYC).", "Together these used 5.0 vCPU-hours."]}}